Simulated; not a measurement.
{"formula": "CaGa2S4", "space_group": "Cccm", "property": "Seebeck coefficient against doping and temperature", "of": {"carriers": "electrons"}, "method": {"name": "Boltzmann equation at a constant relaxation time, on HSE06's bands with spin–orbit coupling, as our own script fitted them to its levels and r²SCAN's", "program": "The DFT code and BoltzTraP2 26.3.1", "known_error": "In our only tests with gaps over 1 eV in r²SCAN, on three oxides and TiCoSb, whose gaps reach 2.2 eV, it fell short of all 14 measured coefficients, typically by a third. Our checks add no k-points between the lines that a note describes, so a value can occasionally be off by several times what they show, above all where many bands cross near an edge, as in a supercell."}, "notes": ["Each mass is that of one parabolic band with as many electrons and the same conductivity or Seebeck coefficient.", "The values without an axis are for grains of all orientations side by side.", "While one sign of carrier conducts, the coefficient depends on how the relaxation time changes with energy, and not on its length. The second set of values has scattering in proportion to the density of states, which in doped crystals missed measurements by more, nearly always falling short, and sometimes had the wrong sign.", "The highest power factor is sought among the dopings of 10¹⁷ to 10²¹ per cm³ that give the coefficient the carriers' own sign, and leave the Fermi level within 0.5 eV of the gap.", "Doping only moves the Fermi level in the static crystal's bands, which is crude at 10²¹ per cm³. Phonon drag and polarons are left out, and whether the crystal can be so doped or so heated isn't calculated.", "The remaining notes are on the crystal's structure and ground state.", "A real form can lie above another if it is made at high pressure or temperature. DFT can also misrank two forms, as r²SCAN puts rutile above anatase, and hcp Co above bcc.", "The gap in r²SCAN is typically 20 to 30% too narrow, by our tests."], "caution": "The crystal's structure or ground state is in some doubt; see the notes after the results.", "values": {"net_doping_per_cm3": [1e+18, 1e+19, 1e+20, 1e+21], "seebeck_coefficient_microvolt_per_K": {"300 K": [-516, -321, -146, -34], "600 K": [-614, -417, -226, -68], "900 K": [-668, -470, -275, -103]}, "seebeck_coefficient_with_scattering_by_density_of_states_microvolt_per_K": {"300 K": [-451, -257, -90, 4], "600 K": [-547, -350, -163, -15], "900 K": [-603, -405, -212, -44]}, "seebeck_coefficient_by_axis_microvolt_per_K": {"a": {"300 K": [-518, -323, -150, -33], "600 K": [-617, -420, -229, -64], "900 K": [-668, -470, -274, -97]}, "b": {"300 K": [-499, -302, -121, -56], "600 K": [-593, -395, -207, -105], "900 K": [-670, -473, -282, -145]}, "c": {"300 K": [-519, -324, -148, -31], "600 K": [-615, -417, -226, -66], "900 K": [-667, -469, -274, -100]}}, "conductivity_over_relaxation_time_1e18_per_ohm_m_s": {"300 K": [0.059, 0.58, 5.5, 37], "600 K": [0.05, 0.49, 4.7, 33], "900 K": [0.04, 0.4, 3.9, 28]}, "conductivity_over_relaxation_time_by_axis_1e18_per_ohm_m_s": {"a": {"300 K": [0.11, 1.1, 11, 77], "600 K": [0.097, 0.97, 9.3, 66], "900 K": [0.08, 0.79, 7.7, 56]}, "b": {"300 K": [0.022, 0.21, 1.8, 8.0], "600 K": [0.015, 0.15, 1.4, 8.5], "900 K": [0.012, 0.12, 1.1, 8.5]}, "c": {"300 K": [0.042, 0.42, 4.1, 27], "600 K": [0.036, 0.36, 3.5, 24], "900 K": [0.03, 0.29, 2.8, 21]}}, "fermi_level_above_the_conduction_band_bottom_eV": {"300 K": [-0.09, -0.02, 0.06, 0.24], "600 K": [-0.24, -0.12, 0.01, 0.22], "900 K": [-0.42, -0.24, -0.05, 0.19]}, "conductivity_mass_in_electron_masses": {"300 K": [0.48, 0.48, 0.51, 0.75], "600 K": [0.57, 0.57, 0.6, 0.86], "900 K": [0.7, 0.7, 0.73, 1.0]}, "seebeck_mass_in_electron_masses": {"300 K": [1.2, 1.2, 1.3, 1.1], "600 K": [1.3, 1.3, 1.3, 1.2], "900 K": [1.3, 1.3, 1.3, 1.2]}, "highest_power_factor_over_relaxation_time_1e10_W_per_m_K2_s": {"300 K": 12, "600 K": 27, "900 K": 38}, "doping_at_that_power_factor_per_cm3": {"300 K": 1e+20, "600 K": 2e+20, "900 K": 4e+20}, "seebeck_coefficient_at_that_power_factor_microvolt_per_K": {"300 K": -128, "600 K": -160, "900 K": -172}, "gap_of_these_bands_eV": 3.79}, "structure": {"cell": {"a": 6.01, "b": 10.151, "c": 10.178}, "sites": [["Ca", "4a", 0, 0, 0.25], ["Ga", "8l", 0.0015, 0.2661, 0], ["S", "8k", 0.25, 0.25, 0.1697], ["S", "8l", 0.227, 0.9187, 0]], "relaxed_in": "r²SCAN", "starting_structure": "a calculated one from the Materials Project"}, "ground_state": {"method": "r²SCAN", "program": "dft", "energy_above_hull_meV_per_atom": 18, "magnetic_order": "none"}, "notes_on_the_results": {"notes": ["The bands are r²SCAN's, corrected by a fit to HSE06's own levels at 50 k-points. Near the edges the fit misses a point that is left out of it by about 7 meV, on average.", "The bands have a gap of 3.79 eV, against a gap of 3.06 eV in r²SCAN with spin–orbit coupling.", "Within 0.3 eV of their bottom, the conduction bands have minima at a point near k = (0.54, 0.01, 0) (2 valleys) and at the zone-boundary point k = (0, 1, 0) (one valley, 0.01 eV higher). Here k is in the reciprocal axes of the conventional cell. Valleys with a barrier of under 15 meV between them count as one. Where two bands cross, the interpolation can make the crossing look like a valley.", "The sums count the calculated bands' states within 1.2 eV of the band edges, with BoltzTraP2's limit on the Fermi function's argument (fd._FD_XMAX) set to 60. For the second set, our script finds the mean squared velocity at each energy in bins of 0.005 meV, on up to eight randomly shifted k-meshes.", "BoltzTraP2 interpolated the bands from 1,368 k-points that symmetry leaves distinct, and misses further points near the edges by about 1 meV. The crystal's lattice planes lie up to 10.2 Å apart, so each k-point near a band edge was put on a line of 16 across the zone, at right angles to those planes. As a check, the sums were repeated with lines of half as many, and with a Fourier series that is smoother from one line to the next, each time with other random shifts. That changes the given tables of Seebeck coefficients and conductivities by 1% or less, with a coefficient's size taken as at least 86 μV/K and at most 500.", "The remaining notes are on the crystal's structure and ground state.", "The crystal lies 18 meV per atom above another structure of this formula, one from the Materials Project in space group Fddd."]}, "run_times": {"this_property": ["r²SCAN+SOC single point with band energies, 8 runs (14 atoms, 32 k-points): from 13 s (bands at 8 k-points) to 51 s (bands at 85 k-points) on 16 vCPUs (AMD EPYC), summing to 4.2 min.", "Gaussian-process model of a hybrid's correction to the bands, 4 runs: 1 to 3 s each on 4 vCPUs (AMD EPYC), summing to 9 s.", "HSE06+SOC single point with band energies, 3 runs (14 atoms, 18 k-points, light settings): from 80 s (bands at 12 k-points) to 1.9 min (bands at 18 k-points) on 16 vCPUs (AMD EPYC), summing to 4.6 min.", "r²SCAN+SOC single point with band energies, 9 runs (14 atoms, 32 k-points): from 1.7 min to 4.5 min (both of those: bands at 110 k-points) on 16 vCPUs (Intel Xeon), summing to 27 min.", "BoltzTraP2, band interpolation and Boltzmann transport, 3 runs (14 atoms, 13 bands): from 27 s (713 irreducible k-points) to 34 s (1,368 irreducible k-points) on 4 vCPUs (AMD EPYC), summing to 92 s.", "BoltzTraP2, band interpolation and search for valleys (14 atoms, 13 bands, 387 irreducible k-points): 4 s on 4 vCPUs (AMD EPYC).", "Together these used 9.8 vCPU-hours."]}}